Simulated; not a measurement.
{"formula": "RbSrRuO3", "space_group": "C2/m", "property": "relaxed structure and formation energy", "method": {"name": "r²SCAN", "program": "dft", "known_error": "On oxides and halides in our tests, it missed measured formation enthalpies by 0.07 eV per atom and volumes by 1% on average. Its competing phases and elements may have used any of our builds. Put on one zero, their energies agreed within 0.13 meV per atom in nine of ten, but about one magnetic run in fifty ended in another state."}, "notes": ["A learned potential took the relaxation's first steps, and DFT finished it. No distortion of lower symmetry was looked for, except any that an order of spins or orbitals brings, so the crystal may be unstable against one.", "The hull is built from a list of measured and predicted phases of these elements, in the same method. Most of those were relaxed by a learned potential and then loosely by DFT, which in a few left the potential's cell as it was.", "In our tests the cohesive energies of 22 transition metals missed by 0.4 eV per atom on average, and a compound carries its elements' errors in proportion.", "A label such as O1 counts that element's sites, in the structure's order.", "The formation energy is relative to bcc Rb, fcc Sr (ferromagnetic in r²SCAN, unlike the real metal; the moments lower that metal by about 8 meV per Sr atom), hcp Ru and O₂ molecules.", "Our list of phases has no other structure of this formula, so none was compared.", "Its gap is called direct or indirect in the zone of the magnetic cell, which is twice as large as the crystal's primitive cell and folds its bands.", "The calculation leaves out spin–orbit coupling, which is strong on Ru, and can change or remove the moments, and with them the order and any gap.", "r²SCAN can choose the wrong magnetic order, or give one to a crystal that really has none."], "caution": "Some of these results are doubtful; see the notes after them.", "values": {"formation_energy_eV_per_atom": -1.883, "energy_above_hull_meV_per_atom": 11, "cohesive_energy_eV_per_atom": 4.78, "band_gap_eV": 0.94, "gap_is_direct": false, "least_direct_gap_eV": 1.02, "density_g_per_cm3": 5.19, "volume_Å3_per_atom": 17.17, "magnetic_order": "antiferromagnetic", "kind_of_order_is_decided_in_this_method": true, "net_moment_μB_per_formula_unit": 0.0, "dimensions_of_bonding": 3, "is_polar": false, "nearest_neighbours_Å": {"Ru–O": 1.93, "Sr–O": 2.49, "Rb–O": 2.84}, "neighbours": {"Rb": "7 O at 2.84 to 3.09 Å", "Sr": "7 O at 2.49 to 2.70 Å", "Ru": "4 O (1 at 1.93, 2 at 1.94 and 1 at 1.97 Å) [RuO₄ square]", "O1": "2 Ru at 1.94 Å (178° apart), 2 Sr at 2.66 and 2.70 Å and 2 Rb at 2.97 and 3.04 Å", "O2": "1 Ru at 1.97 Å, 3 Sr (1 at 2.49 and 2 at 2.59 Å) and 2 Rb at 3.09 Å", "O3": "1 Ru at 1.93 Å, 2 Sr at 2.56 Å and 3 Rb (1 at 2.84 and 2 at 3.01 Å)"}, "shortest_distances_of_other_pairs_Å": {"Sr–Ru": 3.31, "Ru–Ru": 3.52, "Rb–Ru": 3.53, "Sr–Sr": 3.71, "Rb–Rb": 3.83, "Rb–Sr": 3.89}, "lowest_mixture_of_other_formulas": [{"formula": "RbSr2RuO5", "space_group": "Immm", "share_of_atoms": 0.75, "formation_energy_eV_per_atom": -2.184, "structure_is_from": "Alexandria"}, {"formula": "Rb3RuO3", "space_group": "Cmcm", "share_of_atoms": 0.194, "formation_energy_eV_per_atom": -1.318, "structure_is_from": "Alexandria"}, {"formula": "Ru", "share_of_atoms": 0.056}], "energy_above_that_mixture_meV_per_atom": 11}, "structure": {"cell": {"a": 13.657, "b": 3.88, "c": 8.086, "beta": 105.87}, "sites": [["Rb", "4i", 0.1456, 0, 0.065], ["Sr", "4i", 0.1562, 0, 0.5792], ["Ru", "4i", 0.4946, 0, 0.7147], ["O", "4i", 0.0058, 0, 0.2893], ["O", "4i", 0.3449, 0, 0.6336], ["O", "4i", 0.3585, 0, 0.2217]], "relaxed_in": "r²SCAN", "before_relaxation": {"source": "a calculated one from the Alexandria database", "space_group": "C2/m", "cell": {"a": 13.872, "b": 4.017, "c": 7.639, "beta": 105.16}, "sites": [["Rb", "4i", 0.1382, 0, 0.0665], ["Sr", "4i", 0.1621, 0, 0.5861], ["Ru", "4i", 0.4977, 0, 0.6559], ["O", "4i", 0.0035, 0, 0.3141], ["O", "4i", 0.3506, 0, 0.6313], ["O", "4i", 0.3589, 0, 0.2178]]}}, "notes_on_the_results": {"notes": ["The crystal's relaxation moved far from the starting structure.", "Through its 7 O, Sr shares edges with 5 Sr and 4 Ru, and a corner with 1 Ru. Through its 4 O, Ru shares edges with 4 Sr, and corners with 1 Sr and 2 Ru (Ru–O–Ru 178°). That count leaves out Rb.", "Without a U, the gap in r²SCAN of a compound with moments on an open d shell can be several times too narrow."]}, "run_times": {"relaxation_and_ground_state": ["The learned potential PET-MAD, first guess at the structure, which DFT may not use (12 atoms): 16 s on 4 vCPUs (AMD EPYC).", "r²SCAN single point, 2 runs (12 atoms): 15 s (144 k-points, light settings) and 24 s (60 k-points, spin-polarised) on 4 vCPUs (Intel Xeon).", "r²SCAN single point, 30 runs (spin-polarised): from 6 s (12 atoms, 160 k-points, light settings) to 68 s (24 atoms, 300 k-points) on 16 vCPUs, summing to 11 min.", "r²SCAN relaxation, 8 runs (spin-polarised): from 20 s (12 atoms, 200 k-points, 6 steps) to 72 s (24 atoms, 120 k-points, 8 steps) on 16 vCPUs, summing to 6.6 min.", "r²SCAN single point with band energies, 3 runs (24 atoms, 120 k-points, spin-polarised): from 53 s (bands at 150 k-points) to 63 s (bands at 45 k-points) on 16 vCPUs (Intel Xeon), summing to 2.8 min.", "Together these used 5.5 vCPU-hours."]}}